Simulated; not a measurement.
{"formula": "YScO3", "space_group": "Pnma", "property": "point defect", "of": {"defect": "Mg on Y's site"}, "method": {"name": "HSE06 supercell at one k-point, with the atoms held where r²SCAN left them after a search in PBEsol, and corrected for its size", "program": "VASP 6.6.1, with our DFT code for the band gap and the permittivities, and pydefect 0.10.1 for the correction", "known_error": "Only two deep acceptors' levels were checked, which were 0.06 and 0.13 eV deeper than measured; it binds localised holes less deeply than our study in r²SCAN, by up to 2 eV in the widest gaps."}, "notes": ["Charges from +1 to −1 were calculated, in a supercell of 80 atoms whose images lie 10.8 Å apart. There, at one mean-value k-point, away from Γ, VASP relaxed eight defect structures with PBEsol, and then, with r²SCAN, the best at each charge that the defect held. A relaxation stops, often at its first step in the second functional, once it is predicted to gain under 4 meV more in the first or 8 meV in the second, and that gain is counted. One that runs out of steps may have up to 50 meV left. The size correction (after Kumagai and Oba) uses a static permittivity of 21 to 34 by axis.", "This Mg has no valence electron left to give once the defect's charge is −1, so at +1 the further holes are on the host's atoms, some of which may have formed a new bond. Only the nearest neighbours are listed, so longer bonds may be left out.", "The remaining notes are on the crystal's structure and ground state.", "The gap in r²SCAN is typically 20 to 30% too narrow, by our tests."], "caution": "Some of these results are doubtful; see the notes after them.", "structure": {"cell": {"a": 5.712, "b": 7.911, "c": 5.421}, "sites": [["Y", "4c", 0.0631, 0.25, 0.4803], ["Sc", "4a", 0, 0, 0], ["O", "4c", 0.4433, 0.25, 0.6292], ["O", "8d", 0.1939, 0.5677, 0.691]], "relaxed_in": "r²SCAN", "starting_structure": "a calculated one from the Materials Project"}, "values": {"host_band_gap_eV": 6.33, "stable_charges": [1, -1], "transition_levels": [{"charges": "+1/-1", "above_valence_band_eV": 0.8, "below_conduction_band_eV": 5.53}]}, "ground_state": {"method": "r²SCAN", "program": "our DFT code", "energy_above_hull_meV_per_atom": 15, "magnetic_order": "none"}, "notes_on_the_results": {"notes": ["VASP then ran HSE06 on three of the defect's structures and on the perfect cell, with the atoms held. Those are the states that were stable in r²SCAN or might become so, and the hybrid hasn't tested any other charge. The valence-band top is the perfect cell's highest level, moved by r²SCAN's step from its k-point to the true top, and the gap of 6.3 eV is HSE06's by our DFT code.", "As the Fermi level rises through the gap, the defect's charge goes from +1 to −1. (+1/−1) lies 0.80 eV above the valence-band top and 5.53 eV below the conduction-band bottom. It takes more than one electron at once (negative U), and there the charge 0 lies 0.17 eV higher.", "Counting from the valence-band top, the study from r²SCAN's energies, in the same gap, has (+1/0) unsettled at 0.50 eV; (0/−1) at 0.88 eV. That study's energy at a charge of 0 isn't plain r²SCAN's, whose self-interaction tends to spread a carrier. The trapped hole's energy is taken from its orbital, as calculated in the same structure without that carrier.", "At a charge of −1, it has 4 O at 1.97 to 2.33 Å, where Y had 6 O at 2.22 to 2.54 Å, and lies 0.4 Å off the site. At a charge of +1, it has 6 O at 2.06 to 2.29 Å, where Y had 6 O at 2.22 to 2.54 Å, and lies 0.5 Å off the site, and one O atom has moved 1.0 Å towards the defect's site.", "At a charge of +1, HSE06 leaves a force of 1.1 eV/Å, net of any in the perfect cell, on an atom, so that state might gain up to some tenths of an eV by relaxing. With self-interaction taken out, the study in r²SCAN traps a hole 0.88 eV from the valence-band top, at a charge of 0. Methods can differ by half an eV or more on such a carrier, even on one structure.", "HSE06 often makes so wide a gap too narrow, by a few tenths of an eV or, in the widest, by over 2 eV, so levels may lie further from one edge or both than is given, and one just inside the true gap may be missed."]}, "run_times": {"this_property": ["Our DFT code, r²SCAN single point (20 atoms, 36 k-points): 6 s on 4 vCPUs (AMD EPYC).", "Our DFT code, HSE06 single point with band energies (20 atoms, 24 k-points, bands at 1 k-point): 37 s on 16 vCPUs (AMD EPYC).", "Our DFT code, r²SCAN single point with band energies (20 atoms, 90 k-points, bands at 4 k-points): 14 s on 4 vCPUs (AMD EPYC).", "Our DFT code, r²SCAN DFPT Γ-point phonons, permittivity and Born charges with their ground state (20 atoms, 36 k-points, further k-points of its own for the field's response): 38 s on 16 vCPUs (AMD EPYC).", "pydefect, finite-size charge corrections, 19 runs: 2 to 3 s each on 4 vCPUs (AMD EPYC), summing to 44 s.", "Its runs, timed or not, include those on the perfect crystal, and the semilocal search for the defect's structures."]}}